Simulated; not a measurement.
{"material": "ZrCr₂ on F-terminated diamond(110)", "family": "contacts to diamond", "design": {"semiconductor": "diamond", "face": "(110)", "contact": "ZrCr2", "termination": "F"}, "name": "ZrCr₂ on F-terminated diamond(110)", "semiconductor": "diamond", "semiconductor_face": "(110)", "contact": "ZrCr2", "contact_structure": "relaxed from COD 1524738", "contact_space_group": "Fd-3m", "spin": "none, so any magnetic order is left out", "terminating_element": "F", "segregated_element": null, "method": "Periodic cells of alternating semiconductor and contact, each with two interfaces and its own orientation of the contact, which takes the strain. The learned potential PET-MAD chose each cell's endings and arrangement. Our DFT code then relaxed all but the semiconductor's middle in r²SCAN (PAW, 480 eV). That build's own runs of the bulk crystals set its energies and levels against tables of the crystals' lattices, energies of formation and HSE06 band edges. Those tables and the comparison with measurements were made beforehand, with older builds of our DFT code. A barrier joins r²SCAN's Fermi level to the bulk's HSE06 band edges through the electrostatic potential in that middle, with spin–orbit coupling in the valence edge. It and the interface energy are means of the cell's two interfaces. The interface energy is against the bulk semiconductor and the strained contact, whose strain energy is the learned potential's, at the chemical potentials given, which are in the middle of any range that is left free, and against the pure element for any added atoms. That with no reservoir has each cell at the potentials that favour it least, of those that the two crystals allow. A relaxation has settled once its forces are under 0.12 eV/Å and the next step promises under 0.03 eV, or once they are under 0.35 eV/Å and two steps have gained under 0.03 eV.", "check_against_measurements": {"summary": "This method failed its comparison with measurements on such contacts. Against published hole barriers of 38 contacts on bare or terminated diamond, it was 0.62 eV off (root mean square), and 0.31 eV too high on average. The difference between two contacts or terminations was 0.66 eV off, which ties with the 0.67 eV of predicting none. Compounds and interface energies are unchecked. That comparison came before terminated faces were made to keep their order, and a rerun of most of those cases was no better. The calculated gap is 5.30 eV, against a measured 5.47 (as quoted by Baumann and Nemanich, Journal of Applied Physics 83, 2072, 1998). So these values are this method's, and aren't known to be a real contact's.", "properties": {}}, "notes": ["with one cell, the barrier is that of the arrangement found, and another search could give a different one", "the interface energy includes the added atoms' binding, against their own gas or crystal, so it can be negative", "every interface is clean and at 0 K; the search lets the outer 3 to 4 Å of each crystal mix, which for a reactive metal can take up most or all of the contact, as that may be only 11 Å thick", "the search is short and can miss the lowest arrangement, and the barriers have no image lowering or band bending", "the k-mesh is shifted to leave out the zone's centre, so states at a band's very edge aren't sampled; a negative barrier means that the Fermi level lies in the band, and its size is rough", "VASP supplied the band edges' small steps from the k-mesh to the true extrema, and the spin–orbit shift", "each face has one terminating atom for each of its outer atoms, and the search favoured arrangements that keep that layer on it under the contact"], "caution": "Some of these results are doubtful; see the notes after them.", "electron_barrier_eV": 2.4, "hole_barrier_eV": 2.9, "hse06_band_gap_eV": 5.3, "interface_energy_J_per_m2": -4.77, "interface_energy_with_no_reservoir_J_per_m2": -4.77, "values_are": "means over the cells", "cells_without_a_result": 0, "barrier_standard_error_eV": 0.46, "barrier_standard_error_is": "from the difference between a cell's two interfaces", "chemical_potentials_against_the_elements_eV": {"C": 0.0, "Zr": 0.0, "Cr": 0.0}, "cells": [{"contact_face": "(110)", "contact_strains_percent": [0.2, 0.2], "area_angstrom2": 35.9, "formula": "C112Cr20F16Zr12", "electron_barrier_eV": 2.4, "hole_barrier_eV": 2.9, "interface_energy_J_per_m2": -4.77, "rough_electron_barriers_at_the_semiconductors_upper_and_lower_faces_from_the_field_in_its_middle_eV": [1.94, 2.86], "k_mesh": [6, 4, 1], "largest_force_eV_per_angstrom": 0.3, "relaxation_settled": true, "thickest_mixed_layer_angstrom": 0.0, "contact_atoms": 32, "contact_atoms_over_3.6_angstrom_from_the_semiconductors": 31, "structure_from_the_learned_potential": {"lattice_angstrom": [[5.035, 0.0, 0.0], [0.0, 7.121, 0.0], [-1.331, 3.477, 35.539]], "species": ["Zr", "Zr", "Cr", "Cr", "Cr", "Cr", "Cr", "Cr", "Zr", "Zr", "F", "F", "F", "F", "F", "F", "F", "F", "C", "C", "C", "C", "C", "C", "C", "C", "C", "C", "C", "C", "C", "C", "C", "C", "C", "C", "C", "C", "C", "C", "C", "C", "C", "C", "C", "C", "C", "C", "C", "C", "C", "C", "C", "C", "C", "C", "C", "C", "C", "C", "C", "C", "C", "C", "C", "C", "C", "C", "C", "C", "C", "C", "C", "C", "C", "C", "C", "C", "C", "C", "C", "C", "C", "C", "C", "C", "C", "C", "C", "C", "C", "C", "C", "C", "C", "C", "C", "C", "C", "C", "C", "C", "C", "C", "C", "C", "C", "C", "C", "C", "C", "C", "C", "C", "C", "C", "C", "C", "C", "C", "C", "C", "C", "C", "C", "C", "C", "C", "C", "C", "F", "F", "F", "F", "F", "F", "F", "F", "Zr", "Zr", "Cr", "Cr", "Zr", "Zr", "Cr", "Cr", "Cr", "Cr", "Zr", "Zr", "Cr", "Cr", "Cr", "Cr", "Zr", "Zr", "Cr", "Cr", "Cr", "Cr"], "cartesian_positions_angstrom": [[2.57, 2.476, -12.88], [5.086, 0.68, -12.875], [3.838, 5.134, -12.762], [1.317, 5.142, -12.765], [2.57, 6.94, -11.604], [5.089, 3.325, -11.595], [3.787, 1.566, -10.574], [1.277, 1.624, -10.57], [2.567, 4.218, -10.332], [5.086, 6.05, -10.318], [3.806, 4.996, -8.258], [1.235, 4.998, -8.248], [3.765, 1.431, -8.22], [1.276, 1.417, -8.211], [2.525, 6.82, -8.055], [5.031, 6.858, -8.042], [0.006, 3.27, -8.033], [2.514, 3.297, -8.019], [3.778, 1.821, -6.87], [3.782, 5.388, -6.874], [1.256, 1.822, -6.865], [1.262, 5.393, -6.865], [2.522, 6.213, -6.844], [-0.001, 2.648, -6.821], [5.038, 6.217, -6.822], [2.516, 2.643, -6.816], [3.78, 0.865, -5.676], [3.776, 4.426, -5.676], [1.266, 0.868, -5.672], [1.254, 4.429, -5.678], [2.518, 0.006, -5.652], [0.008, 0.02, -5.641], [0.002, 3.574, -5.642], [2.511, 3.574, -5.644], [3.775, 5.35, -4.41], [1.262, 1.779, -4.406], [3.78, 1.778, -4.406], [1.256, 5.347, -4.415], [2.52, 2.662, -4.399], [2.514, 6.234, -4.398], [-0.001, 6.236, -4.397], [5.039, 2.664, -4.4], [0.0, 0.0, -3.147], [3.777, 4.451, -3.147], [0.0, 3.561, -3.147], [3.777, 0.89, -3.147], [2.518, 0.0, -3.147], [1.259, 4.451, -3.147], [2.518, 3.561, -3.147], [1.259, 0.89, -3.147], [1.259, 1.78, -1.888], [0.0, 6.231, -1.888], [1.259, 5.341, -1.888], [0.0, 2.67, -1.888], [3.777, 1.78, -1.888], [2.518, 6.231, -1.888], [3.777, 5.341, -1.888], [2.518, 2.67, -1.888], [2.518, 3.561, -0.629], [1.259, 0.89, -0.629], [2.518, 0.0, -0.629], [1.259, 4.451, -0.629], [0.0, 3.561, -0.629], [3.777, 0.89, -0.629], [0.0, 0.0, -0.629], [3.777, 4.451, -0.629], [3.777, 5.341, 0.629], [2.518, 2.67, 0.629], [3.777, 1.78, 0.629], [2.518, 6.231, 0.629], [1.259, 5.341, 0.629], [0.0, 2.67, 0.629], [1.259, 1.78, 0.629], [0.0, 6.231, 0.629], [0.0, 0.0, 1.888], [3.777, 4.451, 1.888], [0.0, 3.561, 1.888], [3.777, 0.89, 1.888], [2.518, 0.0, 1.888], [1.259, 4.451, 1.888], [2.518, 3.561, 1.888], [1.259, 0.89, 1.888], [1.259, 1.78, 3.147], [0.0, 6.231, 3.147], [1.259, 5.341, 3.147], [0.0, 2.67, 3.147], [3.777, 1.78, 3.147], [2.518, 6.231, 3.147], [3.777, 5.341, 3.147], [2.518, 2.67, 3.147], [1.258, 0.889, 4.403], [5.033, -0.003, 4.408], [1.259, 4.45, 4.405], [3.776, 0.892, 4.399], [0.002, 3.555, 4.409], [3.781, 4.449, 4.403], [2.519, 3.56, 4.402], [2.518, -0.002, 4.406], [1.256, 1.782, 5.66], [1.265, 5.337, 5.662], [3.78, 5.338, 5.661], [3.771, 1.78, 5.66], [2.521, 6.232, 5.668], [-0.006, 2.663, 5.663], [5.04, 6.224, 5.665], [2.513, 2.67, 5.662], [1.261, 4.449, 6.915], [3.774, 4.453, 6.916], [1.254, 0.89, 6.918], [3.774, 0.893, 6.92], [5.031, -0.002, 6.922], [2.519, 3.557, 6.923], [5.035, 3.559, 6.921], [2.517, 0.002, 6.931], [1.249, 5.354, 8.165], [3.774, 5.358, 8.169], [3.778, 1.789, 8.177], [1.262, 1.787, 8.177], [-0.006, 6.221, 8.198], [0.004, 2.645, 8.192], [2.51, 6.214, 8.198], [2.518, 2.649, 8.196], [1.255, 4.415, 9.327], [3.777, 4.416, 9.328], [3.776, 0.877, 9.376], [1.261, 0.878, 9.374], [2.516, 0.049, 9.398], [-0.003, 3.599, 9.386], [5.04, 0.053, 9.396], [2.518, 3.602, 9.391], [1.263, 5.043, 10.547], [3.772, 5.054, 10.553], [3.765, 1.477, 10.594], [1.258, 1.49, 10.586], [-0.005, 3.199, 10.735], [5.023, 6.756, 10.749], [2.516, 3.206, 10.742], [2.526, 6.763, 10.754], [3.759, 4.136, 12.719], [1.246, 5.975, 12.735], [3.757, 6.686, 14.062], [1.237, 3.394, 14.043], [3.767, 2.363, 15.16], [1.249, 0.616, 15.17], [-0.003, 5.043, 15.145], [2.513, 5.052, 15.145], [3.769, 6.831, 16.405], [1.251, 3.273, 16.4], [3.767, 4.159, 17.639], [1.251, 5.947, 17.641], [-0.012, 1.493, 17.652], [2.506, 1.495, 17.654], [1.247, 3.271, 18.903], [3.765, 6.837, 18.904], [1.247, 0.613, 20.183], [3.765, 2.376, 20.183], [2.502, 5.051, 20.153], [-0.016, 5.056, 20.154], [3.761, 6.832, 21.438], [1.243, 3.28, 21.441]]}, "structure_relaxed_in_r2scan": {"lattice_angstrom": [[5.035, 0.0, 0.0], [0.0, 7.121, 0.0], [-1.237, 3.793, 36.964]], "species": ["Zr", "Zr", "Cr", "Cr", "Cr", "Cr", "Cr", "Cr", "Zr", "Zr", "F", "F", "F", "F", "F", "F", "F", "F", "C", "C", "C", "C", "C", "C", "C", "C", "C", "C", "C", "C", "C", "C", "C", "C", "C", "C", "C", "C", "C", "C", "C", "C", "C", "C", "C", "C", "C", "C", "C", "C", "C", "C", "C", "C", "C", "C", "C", "C", "C", "C", "C", "C", "C", "C", "C", "C", "C", "C", "C", "C", "C", "C", "C", "C", "C", "C", "C", "C", "C", "C", "C", "C", "C", "C", "C", "C", "C", "C", "C", "C", "C", "C", "C", "C", "C", "C", "C", "C", "C", "C", "C", "C", "C", "C", "C", "C", "C", "C", "C", "C", "C", "C", "C", "C", "C", "C", "C", "C", "C", "C", "C", "C", "C", "C", "C", "C", "C", "C", "C", "C", "F", "F", "F", "F", "F", "F", "F", "F", "Zr", "Zr", "Cr", "Cr", "Zr", "Zr", "Cr", "Cr", "Cr", "Cr", "Zr", "Zr", "Cr", "Cr", "Cr", "Cr", "Zr", "Zr", "Cr", "Cr", "Cr", "Cr"], "cartesian_positions_angstrom": [[2.465, 2.068, -14.204], [4.982, 0.255, -14.198], [3.78, 4.698, -14.093], [1.264, 4.758, -14.098], [2.503, 6.549, -13.005], [5.019, 2.905, -13.018], [3.505, 1.014, -11.902], [0.994, 1.314, -11.911], [2.524, 3.792, -11.55], [5.041, 5.66, -11.524], [3.796, 4.673, -10.169], [1.276, 4.727, -10.169], [3.793, 1.351, -8.165], [1.254, 1.332, -8.168], [2.512, 6.528, -8.283], [5.042, 6.535, -8.291], [0.005, 3.48, -8.024], [2.516, 3.476, -8.022], [3.779, 1.884, -6.917], [3.777, 5.338, -6.777], [1.259, 1.881, -6.923], [1.257, 5.339, -6.777], [2.517, 6.008, -7.036], [0.002, 2.736, -6.874], [5.034, 6.014, -7.033], [2.518, 2.733, -6.868], [3.776, 0.878, -5.736], [3.777, 4.461, -5.617], [1.26, 0.879, -5.739], [1.258, 4.46, -5.619], [2.518, -0.001, -5.732], [-0.0, 0.002, -5.736], [-0.001, 3.584, -5.624], [2.518, 3.585, -5.622], [3.777, 5.352, -4.379], [1.259, 1.769, -4.42], [3.777, 1.77, -4.419], [1.259, 5.351, -4.38], [2.518, 2.66, -4.404], [2.518, 6.24, -4.422], [0.001, 6.24, -4.424], [5.036, 2.661, -4.404], [0.0, 0.0, -3.147], [3.777, 4.451, -3.147], [0.0, 3.561, -3.147], [3.777, 0.89, -3.147], [2.518, 0.0, -3.147], [1.259, 4.451, -3.147], [2.518, 3.561, -3.147], [1.259, 0.89, -3.147], [1.259, 1.78, -1.888], [0.0, 6.231, -1.888], [1.259, 5.341, -1.888], [0.0, 2.67, -1.888], [3.777, 1.78, -1.888], [2.518, 6.231, -1.888], [3.777, 5.341, -1.888], [2.518, 2.67, -1.888], [2.518, 3.561, -0.629], [1.259, 0.89, -0.629], [2.518, 0.0, -0.629], [1.259, 4.451, -0.629], [0.0, 3.561, -0.629], [3.777, 0.89, -0.629], [0.0, 0.0, -0.629], [3.777, 4.451, -0.629], [3.777, 5.341, 0.629], [2.518, 2.67, 0.629], [3.777, 1.78, 0.629], [2.518, 6.231, 0.629], [1.259, 5.341, 0.629], [0.0, 2.67, 0.629], [1.259, 1.78, 0.629], [0.0, 6.231, 0.629], [0.0, 0.0, 1.888], [3.777, 4.451, 1.888], [0.0, 3.561, 1.888], [3.777, 0.89, 1.888], [2.518, 0.0, 1.888], [1.259, 4.451, 1.888], [2.518, 3.561, 1.888], [1.259, 0.89, 1.888], [1.259, 1.78, 3.147], [0.0, 6.231, 3.147], [1.259, 5.341, 3.147], [0.0, 2.67, 3.147], [3.777, 1.78, 3.147], [2.518, 6.231, 3.147], [3.777, 5.341, 3.147], [2.518, 2.67, 3.147], [1.259, 0.89, 4.404], [5.037, -0.001, 4.408], [1.261, 4.451, 4.406], [3.78, 0.89, 4.405], [0.001, 3.563, 4.407], [3.776, 4.451, 4.406], [2.519, 3.559, 4.399], [2.519, 0.001, 4.407], [1.26, 1.781, 5.66], [1.26, 5.343, 5.668], [3.78, 5.344, 5.669], [3.778, 1.782, 5.66], [2.52, 6.23, 5.67], [0.001, 2.673, 5.668], [5.038, 6.23, 5.671], [2.519, 2.674, 5.649], [1.263, 4.453, 6.924], [3.776, 4.454, 6.925], [1.258, 0.886, 6.918], [3.782, 0.886, 6.918], [5.038, -0.001, 6.932], [2.52, 3.556, 6.897], [5.037, 3.568, 6.929], [2.519, -0.0, 6.928], [1.263, 5.355, 8.211], [3.778, 5.359, 8.216], [3.772, 1.793, 8.158], [1.268, 1.796, 8.157], [0.003, 6.23, 8.218], [0.002, 2.649, 8.186], [2.52, 6.223, 8.21], [2.522, 2.665, 8.149], [1.31, 4.348, 9.352], [3.734, 4.349, 9.351], [3.762, 0.901, 9.38], [1.275, 0.906, 9.379], [2.516, 0.058, 9.389], [0.002, 3.584, 9.382], [5.039, 0.08, 9.417], [2.524, 3.527, 9.338], [1.293, 4.935, 10.646], [3.757, 4.944, 10.677], [3.692, 1.502, 10.598], [1.342, 1.521, 10.585], [0.006, 3.117, 10.701], [5.029, 6.716, 10.717], [2.582, 2.088, 13.231], [2.524, 6.711, 10.692], [3.75, 3.841, 12.7], [1.261, 5.666, 12.819], [3.757, 6.381, 14.234], [1.113, 3.292, 13.964], [3.736, 2.247, 15.26], [1.2, 0.45, 15.263], [-0.025, 4.86, 15.243], [2.504, 4.908, 15.26], [3.744, 6.742, 16.513], [1.224, 3.135, 16.516], [3.745, 4.049, 17.764], [1.225, 5.833, 17.765], [-0.039, 1.376, 17.76], [2.47, 1.399, 17.762], [1.229, 3.169, 19.026], [3.743, 6.747, 19.013], [1.226, 0.512, 20.278], [3.746, 2.281, 20.284], [2.491, 4.959, 20.257], [-0.032, 4.958, 20.255], [3.744, 6.743, 21.51], [1.228, 3.167, 21.505]]}}], "notes_on_the_results": {"notes": ["in cell 1 some or most of the terminating atoms have left the carbon, so the face is no longer as it's named", "in the cell the relaxation counts as settled only because its last two steps gained under 0.03 eV, so its energy could fall further"]}, "run_times": ["structure search with the learned potential PET-MAD (160 atoms): 823 s on 16 vCPUs (Intel Xeon).", "r²SCAN relaxation in our DFT code (160 atoms): 1,077 s on 16 vCPUs (Intel Xeon).", "r²SCAN relaxation of a contact's cell in our DFT code (160 atoms): 806 s on 16 vCPUs (Intel Xeon).", "r²SCAN single point of a contact's cell in our DFT code (160 atoms): 171 s on 16 vCPUs (Intel Xeon).", "r²SCAN single point of the bulk semiconductor in our DFT code (2 atoms): 3 s on 16 vCPUs (AMD EPYC).", "r²SCAN single points of the bulk references in our DFT code, 5 runs (1 to 6 atoms): 5 to 6 s each on 8 vCPUs (AMD EPYC, Intel Xeon)."]}